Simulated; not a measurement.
{"step": "AlHF2* → AlF2* + H*", "face": "NiAl(100)", "about": "Part of a network of reactions for the thermal atomic layer deposition of NiAl on itself. The slab was cut from the crystal at rev-vdW-DF2's lattice (a = 2.881 Å), and is 8.6 Å thick, with its lowest 57% of atoms held and Al outermost. In rev-vdW-DF2 its surface energy is 26% above that of the lowest face that was tried, (110), at chemical potentials midway between those of the film's equilibria with its two neighbouring solids. In rev-vdW-DF2's tests of this slab with Cl, CO and an adatom, a finer k-mesh than the energies' moved an energy of adsorption by up to 0.02 eV (1.4%), a wider cell (where the site was the same) by 0.007 eV (0.4%), and more held layers by 0.03 eV (1.9%), where the percentages are of those energies' mean size.", "method": "Plane-wave PAW DFT in our DFT code. rev-vdW-DF2 made the structures and vibrations, from starts that learned potentials proposed, and r²SCAN+rVV10, optB88-vdW and RPBE are single points on those structures. optB88-vdW is close kin to rev-vdW-DF2, so their agreement shows little, and RPBE has no dispersion, so it binds large fragments too weakly. A star marks what is adsorbed. Each fragment is alone in its cell on a clean face, where a film that grows is crowded and rough. Energies are electronic, with no zero-point energy unless they say so. The slab is Al48Ni36, with its lowest 48 atoms held, in a cell of 1.00 nm² by 25 Å, with a dipole correction. Its k-mesh is 2×2 shifted for structures and 3×3 shifted for energies, which are extrapolated from a Gaussian smearing of 0.2 eV. Each energy had a search for lower electronic states. rev-vdW-DF2's also tested for a magnet, and the other methods have spin only where it found one. Wavenumbers are with the slab held still, so by the reduced mass the stretch of a bond to one of its atoms is too low, by up to about half where that atom is much the lighter. Reactants and products are each at their lowest found, and apart, from runs that aren't among those timed here. Free molecules and solids were relaxed in rev-vdW-DF2 too, in cells and meshes of their own, and each method has one cutoff for them and the slab. Atoms count as bonded within 1.22 times the sum of their covalent radii plus 0.1 Å, and hollows of different stacking aren't told apart.", "search": "The learned potential PET-MAD began 18 scans and 40 guesses with the bonds half made, and refined the lowest, which it also tried at 24 other places. Another learned potential climbed from 32 copies of the lowest tops. DFT tried 2 of the lowest paths, and a lower one may exist. Moves between sites and conformers are taken to be faster than the step. One calculator jumped between all these structures, which is the likely cause of any warning on its trajectory's energy.", "known_errors": ["Against 15 barriers of small molecules on Ru, Rh, Ir and NiAl, derived from measurements (three are those of functionals that match molecular beams, one of them RPBE), the mean absolute error was 0.41 eV (46% of the mean size) in rev-vdW-DF2, 0.50 (55%) in r²SCAN+rVV10, 0.35 (39%) in optB88-vdW and 0.16 (18%) in RPBE. On average rev-vdW-DF2 put the 7 from the gas 0.56 eV (77%) too low, the 5 splittings on the surface 0.29 eV (31%) too low and the 3 recombinations 0.28 eV (22%) too high. In rev-vdW-DF2, 29 differences between them of over 0.2 eV (0.87 on average) were 58% off, and 86% had the right sign. So rev-vdW-DF2 missed our pass mark (0.2 eV and 25%, with differences under 50% off and 85% right in sign). RPBE met it. Trends between faces are barely tested. No measured case had a halogen, a precursor or a large ligand, or was on Mo or a silicide.", "In all 26 whole reactions that were checked against tabulated enthalpies (of metal halides, carbonyls and RuO₄), all four methods put the way from the gaseous precursor to the film too far uphill, by a mean 1.6 to 1.9 eV a molecule (47% to 57% of the mean size). Their spread doesn't show this error, and how it's shared among the steps is unknown.", "A random 162 steps were searched again on PET-MAD alone, about three times as hard and from another seed. In rev-vdW-DF2 its top was over 0.1 eV lower (about 14% of a typical barrier) in 24, and that much higher in 11. Only 10 of the lower ones were converged saddles that lead to the products, and those were at most 0.5 eV lower.", "As a test of the program alone, VASP made r²SCAN+rVV10 single points on the same structures for 1099 steps of smaller fragments without spin. Its barriers differed from our DFT code's by a mean 0.004 eV (0.6% of their mean size), and by at most 0.03."], "outcome": "The top is a saddle that was converged on DFT's forces, with a negative curvature along its mode. DFT relaxations from its two sides gave the structures before and after it. Those could stop at 0.05 eV/Å, so either may be a shelf and no true minimum.", "top_above_the_reactants_eV": {"rev-vdW-DF2": 0.38, "r²SCAN+rVV10": 0.5, "optB88-vdW": 0.39, "RPBE": 0.29, "range": "0.21 eV, 54% of their mean size (0.12 eV without RPBE)"}, "top_above_the_free_molecule_eV": {"rev-vdW-DF2": -2.13, "r²SCAN+rVV10": -2.39, "optB88-vdW": -2.18, "RPBE": -1.6, "range": "0.79 eV, 38% of their mean size (0.26 eV without RPBE)", "signs": "agree"}, "reaction_energy_eV": {"rev-vdW-DF2": 0.03, "r²SCAN+rVV10": 0.1, "optB88-vdW": 0.04, "RPBE": -0.14, "range": "0.24 eV, of values near zero (0.07 eV without RPBE)", "signs": "differ, but only by RPBE's"}, "rates": {"about": "By transition-state theory, at kT/h over the highest in free energy of the top and the two sides, with no tunnelling, diffusion or count of equivalent paths. Where two fragments meet, a constant is per site, and is to be multiplied by both coverages. The adsorbate's atoms vibrate harmonically on a rigid slab, with imaginary modes and those under 50 cm⁻¹ raised to that, which understates the entropy of what is loosely bound.", "°C": [200, 300, 400], "forward": {"rev-vdW-DF2_zero_point_change_to_the_top_eV": -0.02, "rev-vdW-DF2_prefactor_over_the_top_at_300_°C_per_s": "8.8e+12", "log10_rate_constant_per_s": {"rev-vdW-DF2": [9.1, 9.8, 10.3], "r²SCAN+rVV10": [7.8, 8.7, 9.4], "optB88-vdW": [9.0, 9.7, 10.2], "RPBE": [10.1, 10.6, 11.0], "range": [2.3, 1.9, 1.6], "range_without_RPBE": [1.3, 1.1, 0.9]}}, "backward": {"rev-vdW-DF2_zero_point_change_to_the_top_eV": 0.0, "rev-vdW-DF2_prefactor_over_the_top_at_300_°C_per_s": "1.9e+12", "log10_rate_constant_per_s": {"rev-vdW-DF2": [8.6, 9.2, 9.7], "r²SCAN+rVV10": [8.0, 8.8, 9.3], "optB88-vdW": [8.6, 9.2, 9.7], "RPBE": [7.8, 8.6, 9.1], "range": [0.8, 0.6, 0.6], "range_without_RPBE": [0.6, 0.4, 0.4]}}, "from_the_gas": {"about": "Of an ideal gas that is trapped at every collision, and then either leaves or takes this step, on 15 sites a nm².", "collisions_per_site_and_s_at_10_Pa": [9900.0, 9000.0, 8300.0], "log10_chance_per_collision": {"rev-vdW-DF2": [0.0, 0.0, 0.0], "r²SCAN+rVV10": [0.0, 0.0, 0.0], "optB88-vdW": [0.0, 0.0, 0.0], "RPBE": [0.0, 0.0, 0.0], "range": [0.0, 0.0, 0.0], "range_without_RPBE": [0.0, 0.0, 0.0]}}}, "in_rev-vdW-DF2": {"apart": {"AlHF2*": "Al to 4 Al; F to 1 Al (×2)", "AlF2*": "Al to 4 Al; F to 1 Al", "H*": "H to 1 Al"}, "along_the_path": {"before": {"eV_against_the_top_on_the_structures_mesh": -0.38, "parting_Al1–H4_Å": 1.81, "bonded": "Al to 4 Al; F to 1 Al; H to 1 Al"}, "top": {"eV_against_the_top_on_the_structures_mesh": 0.0, "parting_Al1–H4_Å": 3.37, "bonded": "Al to 2 Al; F to 1 Al; H to 1 Al"}, "after": {"eV_against_the_top_on_the_structures_mesh": -0.24, "parting_Al1–H4_Å": 4.54, "bonded": "Al to 4 Al; F to 1 Al; H to 1 Al"}}, "at_the_top": {"bonds_to_the_slab_Å": {"Al1–Al(s)": [2.52, 3.06], "F2–Al(s)": [1.87], "H4–Al(s)": [1.61]}, "own_bonds_Å": {"Al1–F2": 1.83, "Al1–F3": 1.66}, "bader_charge_e": -1.51, "bader_charges_e": {"Al1": 1.05, "F2": -0.97, "F3": -0.87, "H4": -0.72}, "work_function_eV": {"clean": 4.22, "with_it": 4.85}, "largest_move_of_a_slab_atom_Å": 0.13, "wavenumbers_cm-1": "26i 88 103 151 153 211 368 424 466 488 824 1729", "structure_Å": "Al1 0.00 0.00 2.33; F2 0.88 1.53 1.85; F3 0.01 -0.05 3.98; H4 3.32 0.01 1.74; Al(s) -0.57 -0.81 0.01; Al(s) 1.04 1.69 0.00; Al(s) 3.45 0.04 0.13"}}, "notes": ["No barrier was sought between the gas and its adsorbed state."], "run_times": ["a search for a fragment's poses with the learned potential PET-MAD (88 atoms): 372 s on 16 vCPUs (Intel Xeon).", "a search for a step's saddles with the learned potential PET-MAD (88 atoms): 1,392 s on 16 vCPUs (Intel Xeon).", "rev-vdW-DF2 search for a saddle and its ends in our DFT code, with the learned potential PET-MAD choosing the steps (88 atoms): 619 s on 16 vCPUs (AMD EPYC).", "rev-vdW-DF2 relaxation of a slab in our DFT code (84 atoms): 53 s on 16 vCPUs (Intel Xeon).", "rev-vdW-DF2 single point on a slab in our DFT code, with a search for lower electronic states, 3 runs (84 to 88 atoms): 25 to 612 s each on 16 vCPUs (AMD EPYC, Intel Xeon).", "r²SCAN+rVV10 single point on a slab in our DFT code, with a search for lower electronic states, 2 runs (84 to 88 atoms): 214 to 246 s each on 16 vCPUs (Intel Xeon).", "optB88-vdW single point on a slab in our DFT code, with a search for lower electronic states, 2 runs (84 to 88 atoms): 37 to 119 s each on 16 vCPUs (AMD EPYC, Intel Xeon).", "RPBE single point on a slab in our DFT code, with a search for lower electronic states, 2 runs (84 to 88 atoms): 28 to 58 s each on 16 vCPUs (AMD EPYC, Intel Xeon).", "searches for saddles and their ends with a learned potential, and not DFT (88 atoms): 15 s on one shared H100.", "rev-vdW-DF2 force constants of an adsorbate by finite differences in our DFT code (88 atoms): 320 s on 16 vCPUs (AMD EPYC)."]}